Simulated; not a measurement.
{"formula": "Ti5S4", "space_group": "I4/m", "property": "band gap", "method": {"name": "HSE06, without phonons or spin–orbit coupling", "program": "dft", "known_error": "In our tests HSE06 closed several narrow gaps, of up to 0.3 eV, and an optical one of 0.75 eV. A zero can also be false where the real crystal has a lower symmetry."}, "notes": ["The calculation keeps the crystal's symmetry, so it could miss a gap that needs orbitals or charges to order, or atoms to pair."], "values": {"band_gap_eV": 0.0}, "structure": {"cell": {"a": 9.378, "c": 3.366}, "sites": [["Ti", "2a", 0, 0, 0], ["Ti", "8h", 0.301, 0.3739, 0], ["S", "8h", 0.063, 0.2624, 0]], "relaxed_in": "r²SCAN", "starting_structure": "a calculated one from the Open Quantum Materials Database"}, "ground_state": {"method": "r²SCAN", "program": "dft", "energy_above_hull_meV_per_atom": 84, "band_gap_eV": 0.0, "magnetic_order": "none"}, "run_times": {"this_property": ["HSE06 single point with band energies (9 atoms, 135 k-points, bands at 12 k-points): 2.9 min on 16 vCPUs (AMD EPYC).", "HSE06 single point (9 atoms, 135 k-points): 43 s on 16 vCPUs (AMD EPYC).", "Together these used 57 vCPU-minutes."]}}